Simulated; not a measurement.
{"formula": "HgC10N2H8Br2", "space_group": "Cmmm", "property": "phonon spectrum", "method": {"name": "harmonic phonons by finite displacements in r²SCAN+rVV10", "program": "Our DFT code for the forces and phonopy 4.13 for the interpolation, with our own scripts for the force constants and sums", "known_error": "In our tests of r²SCAN, 11 of 136 crystals with a measured structure had an imaginary mode, and in 7 crystals whose lowest mode was at 20i to 73i cm⁻¹, VASP's lay within 9 cm⁻¹ of it."}, "notes": ["The force constants are from frozen waves at 6 distinct wavevectors, on a superlattice that is at least 7 Å across.", "The LO–TO splitting is from Born charges and ε∞ found by perturbation theory in our DFT code with r²SCAN.", "The optical frequencies at Γ are without the shift of the longitudinal modes.", "The zone's boundary is listed only where a wave doubles the cell.", "The dispersion's lines are in the reciprocal axes of the conventional cell, and run from Γ up to the wave that doubles the primitive cell. A point with * is interpolated, which is least sure for the lowest branches, and can make a real mode imaginary. At ζ = 0 the longitudinal modes have their shift for that direction. On a superlattice under 10 Å across, a low mode with * can be off by half or more, as one was in our test of HfVGe.", "A negative frequency is an imaginary one.", "Wavevectors q are in the reciprocal axes of the conventional cell.", "The values leave out spin–orbit coupling.", "The remaining notes are on the crystal's structure and ground state.", "The gap in r²SCAN+rVV10 is typically 20 to 30% too narrow, by our tests."], "caution": "Some of these results are doubtful; see the notes after them.", "structure": {"cell": {"a": 11.62, "b": 12.635, "c": 3.869}, "sites": [["N", "4g", 0.1966, 0, 0], ["H", "8p", 0.0846, 0.3289, 0], ["H", "8p", 0.203, 0.1625, 0], ["Hg", "2a", 0, 0, 0], ["C", "4g", 0.4364, 0, 0], ["C", "8p", 0.1263, 0.4055, 0], ["C", "8p", 0.2452, 0.4088, 0], ["Br", "4j", 0, 0.1703, 0.5]], "relaxed_in": "r²SCAN+rVV10", "starting_structure": "a measured one from the Crystallography Open Database"}, "values": {"has_imaginary_modes": true, "most_imaginary_frequency_cm-1": -83, "most_imaginary_at": "q = (1, 0, 0)", "highest_frequency_cm-1": 3203, "optical_frequencies_at_gamma_cm-1": [-58, -44, 37, 61, 70, 75, 77, 88, 91, 107, 122, 147, 150, 181, 249, 251, 369, 372, 384, 439, 453, 554, 647, 665, 690, 734, 739, 786, 802, 837, 850, 854, 961, 964, 972, 979, 1030, 1033, 1057, 1100, 1117, 1132, 1161, 1236, 1283, 1307, 1308, 1321, 1373, 1375, 1441, 1469, 1517, 1553, 1571, 1599, 1639, 1642, 3177, 3177, 3179, 3179, 3189, 3190, 3202, 3202], "highest_longitudinal_frequency_at_gamma_cm-1": 3203, "frequencies_at_zone_boundary_cm-1": {"q = (1, 0, 0)": [-83, 14, 20, 26, 48, 48, 63, 72, 78, 78, 81, 91, 115, 122, 136, 153, 184, 251, 256, 370, 371, 384, 435, 449, 562, 647, 668, 683, 733, 739, 785, 793, 829, 858, 860, 959, 967, 973, 978, 1030, 1040, 1055, 1096, 1118, 1133, 1164, 1259, 1269, 1305, 1308, 1321, 1365, 1379, 1453, 1457, 1522, 1550, 1574, 1598, 1640, 1645, 3176, 3177, 3179, 3181, 3189, 3189, 3202, 3202], "q = (1/2, 1/2, 0)": [-73, -28, 22, 34, 47, 50, 50, 67, 72, 75, 92, 105, 106, 127, 144, 148, 157, 244, 252, 370, 384, 390, 439, 452, 558, 641, 668, 686, 733, 739, 787, 797, 833, 852, 859, 960, 966, 972, 979, 1026, 1039, 1057, 1096, 1118, 1136, 1161, 1250, 1272, 1306, 1308, 1321, 1370, 1376, 1447, 1464, 1518, 1553, 1571, 1600, 1642, 1642, 3177, 3177, 3179, 3180, 3189, 3190, 3202, 3202], "q = (1, 0, 1/2)": [-57, 37, 40, 41, 43, 62, 78, 83, 87, 93, 109, 113, 121, 133, 133, 161, 179, 251, 258, 368, 373, 388, 435, 453, 569, 646, 667, 682, 736, 742, 781, 801, 834, 864, 875, 961, 975, 976, 981, 1029, 1034, 1053, 1095, 1115, 1133, 1160, 1255, 1263, 1304, 1304, 1314, 1365, 1376, 1452, 1456, 1521, 1549, 1572, 1597, 1638, 1642, 3176, 3177, 3178, 3180, 3188, 3189, 3201, 3201], "q = (1/2, 1/2, 1/2)": [-31, 23, 39, 42, 54, 73, 83, 84, 84, 89, 95, 101, 117, 124, 150, 154, 156, 243, 262, 375, 388, 388, 437, 457, 566, 638, 666, 684, 736, 741, 784, 805, 842, 857, 870, 963, 969, 978, 983, 1024, 1038, 1054, 1094, 1116, 1134, 1159, 1245, 1270, 1304, 1305, 1314, 1369, 1374, 1445, 1463, 1517, 1552, 1570, 1597, 1639, 1640, 3176, 3177, 3178, 3179, 3188, 3189, 3201, 3201], "q = (0, 0, 1/2)": [-30, 39, 40, 40, 42, 48, 77, 77, 81, 92, 102, 106, 125, 125, 145, 168, 177, 243, 259, 368, 373, 392, 439, 465, 559, 646, 664, 686, 736, 741, 782, 816, 844, 856, 857, 962, 968, 975, 988, 1028, 1033, 1054, 1098, 1116, 1131, 1159, 1236, 1279, 1304, 1306, 1314, 1373, 1374, 1439, 1468, 1516, 1552, 1569, 1597, 1637, 1641, 3176, 3177, 3179, 3179, 3188, 3189, 3201, 3201]}, "dispersion_cm-1": {"(ζ, 0, 0)": {"ζ = 0": [-58, -44, 0, 0, 0, 37, 61, 70, 75, 87, 88, 91, 107, 122, 147, 150, 184, 249, 251, 369, 372, 385, 439, 453, 554, 650, 665, 690, 734, 739, 786, 802, 837, 850, 854, 961, 964, 972, 979, 1031, 1033, 1057, 1101, 1117, 1132, 1161, 1238, 1283, 1307, 1308, 1321, 1373, 1375, 1441, 1469, 1517, 1553, 1571, 1599, 1642, 1643, 3177, 3177, 3179, 3179, 3189, 3190, 3202, 3202], "ζ = 1/2*": [-75, -16, 11, 28, 46, 54, 55, 68, 74, 76, 90, 105, 109, 121, 143, 148, 156, 244, 252, 370, 384, 391, 439, 452, 558, 642, 667, 686, 733, 739, 787, 797, 832, 855, 857, 959, 966, 972, 979, 1026, 1040, 1057, 1096, 1120, 1134, 1160, 1248, 1276, 1306, 1308, 1321, 1369, 1378, 1444, 1465, 1518, 1553, 1571, 1600, 1641, 1644, 3177, 3177, 3179, 3180, 3189, 3190, 3202, 3202], "ζ = 1": [-83, 14, 20, 26, 48, 48, 63, 72, 78, 78, 81, 91, 115, 122, 136, 153, 184, 251, 256, 370, 371, 384, 435, 449, 562, 647, 668, 683, 733, 739, 785, 793, 829, 858, 860, 959, 967, 973, 978, 1030, 1040, 1055, 1096, 1118, 1133, 1164, 1259, 1269, 1305, 1308, 1321, 1365, 1379, 1453, 1457, 1522, 1550, 1574, 1598, 1640, 1645, 3176, 3177, 3179, 3181, 3189, 3189, 3202, 3202]}, "(0, ζ, 0)": {"ζ = 0": [-58, -44, 0, 0, 0, 37, 61, 70, 75, 77, 88, 91, 107, 138, 147, 150, 181, 249, 251, 369, 372, 385, 439, 453, 554, 647, 665, 690, 734, 739, 786, 802, 837, 850, 854, 961, 964, 972, 979, 1030, 1033, 1057, 1100, 1117, 1132, 1161, 1236, 1283, 1307, 1308, 1321, 1373, 1375, 1445, 1469, 1517, 1553, 1572, 1599, 1639, 1642, 3177, 3177, 3179, 3179, 3189, 3190, 3202, 3203], "ζ = 1/2*": [-73, -30, 14, 24, 36, 38, 62, 69, 78, 78, 85, 88, 112, 133, 142, 152, 182, 251, 253, 370, 370, 384, 437, 451, 558, 647, 667, 687, 733, 739, 786, 797, 832, 854, 858, 960, 965, 973, 979, 1030, 1036, 1056, 1097, 1117, 1133, 1163, 1247, 1275, 1306, 1309, 1321, 1369, 1377, 1450, 1464, 1520, 1551, 1573, 1598, 1641, 1642, 3177, 3177, 3179, 3180, 3189, 3189, 3202, 3203], "ζ = 1": [-83, 14, 20, 26, 48, 48, 63, 72, 78, 78, 81, 91, 115, 122, 136, 153, 184, 251, 256, 370, 371, 384, 435, 449, 562, 647, 668, 683, 733, 739, 785, 793, 829, 858, 860, 959, 967, 973, 978, 1030, 1040, 1055, 1096, 1118, 1133, 1164, 1259, 1269, 1305, 1308, 1321, 1365, 1379, 1453, 1457, 1522, 1550, 1574, 1598, 1640, 1645, 3176, 3177, 3179, 3181, 3189, 3189, 3202, 3202]}, "(0, 0, ζ)": {"ζ = 0": [-58, -44, 0, 0, 0, 49, 61, 70, 75, 77, 91, 107, 117, 122, 147, 150, 181, 249, 251, 369, 372, 385, 439, 461, 554, 647, 665, 690, 734, 740, 786, 812, 837, 850, 854, 961, 964, 972, 979, 1030, 1033, 1057, 1100, 1117, 1132, 1161, 1236, 1283, 1307, 1308, 1321, 1373, 1375, 1441, 1469, 1517, 1553, 1571, 1599, 1639, 1642, 3177, 3177, 3179, 3179, 3189, 3190, 3202, 3202], "ζ = 1/4*": [-42, -22, 18, 31, 45, 59, 65, 68, 83, 93, 100, 101, 112, 122, 146, 160, 179, 246, 255, 370, 371, 388, 439, 463, 556, 646, 665, 688, 735, 741, 784, 814, 841, 853, 856, 962, 966, 973, 984, 1029, 1033, 1055, 1099, 1116, 1131, 1160, 1236, 1281, 1306, 1307, 1318, 1373, 1374, 1440, 1469, 1516, 1553, 1570, 1598, 1638, 1642, 3177, 3177, 3179, 3179, 3188, 3189, 3201, 3202], "ζ = 1/2": [-30, 39, 40, 40, 42, 48, 77, 77, 81, 92, 102, 106, 125, 125, 145, 168, 177, 243, 259, 368, 373, 392, 439, 465, 559, 646, 664, 686, 736, 741, 782, 816, 844, 856, 857, 962, 968, 975, 988, 1028, 1033, 1054, 1098, 1116, 1131, 1159, 1236, 1279, 1304, 1306, 1314, 1373, 1374, 1439, 1468, 1516, 1552, 1569, 1597, 1637, 1641, 3176, 3177, 3179, 3179, 3188, 3189, 3201, 3201]}}, "density_of_states": {"bin_width_cm-1": 200, "percent_of_modes": [23, 7, 4, 9, 11, 10, 10, 9, 3, 0, 0, 0, 0, 0, 0, 9, 3], "percent_imaginary": 1.9}, "mean_frequency_cm-1": null, "zero_point_energy_meV_per_atom": null, "vibrational_entropy_J_per_K_mol_atoms": null, "isochoric_heat_capacity_J_per_K_mol_atoms": null}, "ground_state": {"method": "r²SCAN+rVV10", "program": "our DFT code", "energy_above_hull_meV_per_atom": 251, "magnetic_order": "none"}, "notes_on_the_results": {"notes": ["There are imaginary modes at 6 of the 6 wavevectors that were calculated. The lowest calculated mode is 83i cm⁻¹ at the zone-boundary point q = (1, 0, 0). It has 75% of its kinetic energy on C and 25% on H, and moves the atoms mostly along c. H moves furthest. So the crystal would distort at 0 K, unless zero-point motion prevents it. Heat can make such a structure stable, which harmonic phonons can't show.", "The sums over the modes don't count as values, since they need every mode to be real. With every imaginary mode, which is 1.9% of all, taken as a real one of the same size, the sums over the zone give a mean frequency of 1026 cm⁻¹, a zero-point energy of 190.8 meV per atom, and at 298 K an entropy of 14.8 and a heat capacity of 10.5 J/(K·mol of atoms). The lowest gap in the spectrum runs from 184 to 242 cm⁻¹."]}, "run_times": {"this_property": ["Our DFT code, r²SCAN+rVV10 single point, 108 runs: from 5 s (23 atoms, 96 k-points) to 44 s (46 atoms, 48 k-points) on 16 vCPUs, summing to 40 min.", "Our DFT code, r²SCAN DFPT permittivity and Born charges with their ground state (23 atoms, 64 k-points, further k-points of its own for the field's response): 20 s on 16 vCPUs (AMD EPYC).", "phonopy, phonon spectrum and thermal properties from given force constants (23 atoms): 11 s on 4 vCPUs (Intel Xeon).", "phonopy, phonon density of states from given force constants (23 atoms): 4 s on 4 vCPUs (Intel Xeon).", "phonopy, phonon dispersion from given force constants (23 atoms): 2 s on 4 vCPUs (Intel Xeon).", "Together these used 11 vCPU-hours."]}}